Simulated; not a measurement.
{"formula": "CuAlTeSe", "space_group": "Cc", "property": "point defect", "of": {"defect": "Te vacancy"}, "method": {"name": "DD-RSH-CAM supercell at one k-point, with the atoms held where r²SCAN left them after a search in PBEsol, and corrected for its size", "program": "VASP 6.6.1, with our DFT code for the band gap and the permittivities, and pydefect 0.10.1 for the correction", "known_error": "Seven anion vacancies' levels were 0.2 eV from measured ones on average."}, "notes": ["Charges from +2 to −4 were calculated, in a supercell of 48 atoms whose images lie 10.8 Å apart. There, at one mean-value k-point, away from Γ, VASP relaxed 22 defect structures with PBEsol, and then, with r²SCAN, the best at each charge that the defect held. A relaxation stops, often at its first step in the second functional, once it is predicted to gain under 4 meV more in the first or 8 meV in the second, and that gain is counted. One that runs out of steps may have up to 50 meV left. The size correction (after Kumagai and Oba) uses a static permittivity of 9.6 to 9.9 by axis.", "The remaining notes are on the crystal's structure and ground state.", "r²SCAN puts Cu's and Ag's filled d levels too high, so such a compound's gap is typically 0.6 to 1.1 eV too narrow, and can close."], "caution": "Some of these results are doubtful; see the notes after them.", "structure": {"cell": {"a": 8.228, "b": 8.225, "c": 7.037, "beta": 124.99}, "sites": [["Cu", "4a", 0, 0.1375, 0], ["Al", "4a", 0.0245, 0.3869, 0.499], ["Te", "4a", 0.1355, 0.1218, 0.7498], ["Se", "4a", 0.1385, 0.3758, 0.2491]], "relaxed_in": "r²SCAN", "starting_structure": "a calculated one from the Open Quantum Materials Database"}, "values": {"host_band_gap_eV": 2.72, "stable_charges": [2, 0, -2], "further_charges_may_be_stable": true, "transition_levels": [{"charges": "+2/0", "above_valence_band_eV": 0.59, "below_conduction_band_eV": 2.13}, {"charges": "0/-2", "above_valence_band_eV": 2.3, "below_conduction_band_eV": 0.42}]}, "ground_state": {"method": "r²SCAN", "program": "our DFT code", "energy_above_hull_meV_per_atom": 16, "magnetic_order": "none"}, "notes_on_the_results": {"notes": ["VASP then ran DD-RSH-CAM on six of the defect's structures and on the perfect cell, with the atoms held. Those are the states that were stable in r²SCAN or might become so, and the hybrid hasn't tested any other charge. The valence-band top is the perfect cell's highest level, moved by r²SCAN's step from its k-point to the true top, and the gap of 2.7 eV is DD-RSH-CAM's by our DFT code. These values leave out spin–orbit coupling, which narrows the ground state's gap by 0.05 eV. DD-RSH-CAM's share of exact exchange falls from 100% at short range to 13% at long range, which is the inverse of the crystal's electronic permittivity, and is half way between at 0.4 Å. In our tests DD-RSH-CAM gives Cu₂O its measured gap, but makes those of CuCl, CuBr and CuI 0.5 to 0.8 eV too wide.", "The study in r²SCAN has these doubts. A charge more negative than −2 would be unusual for this defect, and isn't counted. Whether a charge more negative than −2 is stable isn't known, since that turns on an energy that this method can't give. The hybrid ran only on its structures, so a level beside a charge of −3 isn't settled here either.", "As the Fermi level rises through the gap, the defect's charge seems to go from +2 to 0, then −2, then −3. (+2/0) lies 0.59 eV above the valence-band top and 2.13 eV below the conduction-band bottom. It takes more than one electron at once (negative U), and there the charge +1 lies 0.74 eV higher. (0/−2) lies 2.30 eV above the valence-band top and 0.42 eV below the conduction-band bottom. It takes more than one electron at once, but there the charge −1 lies 0.05 eV higher, so near that a negative U isn't shown. (−2/−3) isn't settled, and came out 2.55 eV above the valence-band top and 0.17 eV below the conduction-band bottom.", "Counting from the valence-band top, the study from r²SCAN's energies, in HSE06's gap of 2.2 eV, has (+2/0) at 0.54 eV; (0/−2) at 1.70 eV; (−2/−3) at 2.11 eV. That puts (+2/0) 1.62 eV, (0/−2) 0.46 eV and (−2/−3) 0.05 eV below HSE06's conduction-band bottom. Not all of that study's levels are settled.", "At a charge of +2, one Al atom nearby moves 1.3 Å away from the site, and then has 2 Se at 2.38 Å, 1 Te at 2.61 Å and 2 Cu at 2.69 to 2.83 Å, while one other Al atom moves 1.2 Å away from the site. At a charge of 0, its 2 nearest Cu (at first 2.57 Å away) move about 0.55 Å outwards, and its 2 nearest Al (at first 2.62 Å away) move about 0.5 Å inwards. At a charge of −2, one Al atom nearby moves 2.0 Å, into the empty site, and then has 2 Cu at 2.42 to 2.47 Å and 1 Al at 2.69 Å. At a charge of −3, with one unpaired electron and 57% of the atoms' spin on two Al, two Cu and one Te, one Cu atom nearby moves 2.5 Å, into the empty site, and then has 2 Al at 2.31 Å and 1 Cu at 2.44 Å, while one other Cu atom moves 1.7 Å.", "That near the conduction-band bottom, and at so high a charge, (−2/−3) may not lie in the gap at all, given the error of the correction for the cell's size. At a charge of −3 the defect has more electrons than its kind usually holds. The extra electrons may be trapped on the host's atoms beside it, and no run shows whether they would be lower if trapped far away.", "At a charge of −2 it has in effect become Al on Te's site beside a vacancy of Al. At a charge of −3 it has in effect become Cu on Te's site beside a vacancy of Cu. No barrier to that change was calculated, so a plain vacancy may persist, with other levels. Only the nearest neighbours are listed, so longer bonds may be left out."]}, "run_times": {"this_property": ["Our DFT code, r²SCAN DFPT permittivity and Born charges with their ground state (8 atoms, 75 k-points, 320-point k-mesh for the density and further k-points of its own for the field's response): 65 s on 16 vCPUs (AMD EPYC).", "Our DFT code, RPA@r²SCAN dielectric matrix at one q-point with its ground state (8 atoms, 4 k-points, 814 empty bands, 150 eV screening cutoff): 33 s on 16 vCPUs (Intel Xeon).", "Our DFT code, DD-RSH-CAM single point (8 atoms, 60 k-points): 2.3 min on 16 vCPUs (Intel Xeon).", "Our DFT code, DD-RSH-CAM's screened stand-in single point with band energies (8 atoms, 60 k-points, bands at 3 k-points): 4.9 min on 16 vCPUs (Intel Xeon).", "Our DFT code, r²SCAN single point (8 atoms, 60 k-points): 10 s on 4 vCPUs (Intel Xeon).", "Our DFT code, HSE06 single point with band energies (8 atoms, 60 k-points, bands at 3 k-points): 89 s on 16 vCPUs (Intel Xeon).", "Our DFT code, r²SCAN single point with band energies (8 atoms, 100 k-points, bands at 4 k-points): 20 s on 4 vCPUs (Intel Xeon).", "Our DFT code, r²SCAN DFPT Γ-point phonons, permittivity and Born charges with their ground state (8 atoms, 75 k-points, 320-point k-mesh for the density and further k-points of its own for the field's response): 83 s on 16 vCPUs (AMD EPYC).", "pydefect, finite-size charge corrections, 29 runs: 2 to 3 s each on 4 vCPUs, summing to 59 s.", "Its runs, timed or not, include those on the perfect crystal, and the semilocal search for the defect's structures."]}}